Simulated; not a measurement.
{"formula": "Ta5Al3C", "space_group": "P6_3/mcm", "property": "surface energy and work function", "of": {"face": "(1 0 -1 1)", "terminations": ["Ta2C, with TaAl at 0.68 Å beneath it as cut", "TaAl, with TaAl at 0.36 Å and TaAl at 0.73 Å beneath it as cut"]}, "method": {"name": "r²SCAN on a slab", "program": "dft", "known_error": "In our r²SCAN tests, work functions were 0.2 eV too low on average and up to 0.7 (37 faces of 16 crystals), and five elements' mean surface energies within 21% of measurement; compounds' are untested."}, "notes": ["The surface stress is rough: in our test on one face of a metal, it went from 0.8 to 1.9 N/m with the mesh and the thickness.", "The cut breaks 27.1 Ta–Ta (2.66 to 3.33 Å), 25.6 Ta–Al (2.70 to 2.99 Å), 4.5 Al–Al (3.01 Å) and 4.5 Ta–C (2.24 Å) bonds per nm², for the two new faces together.", "The slab's two sides differ, so its energy and stress are their means, and any pair of numbers is in the order of the terminations.", "The slab is bare and stoichiometric. A learned potential (PET-OMat) chose its cut and starting positions, from which r²SCAN relaxed it, with its middle held. A reconstruction may have been missed, and no other thickness was tried.", "The values leave out spin–orbit coupling."], "values": {"mean_surface_energy_J_per_m2": 2.67, "work_function_eV": [4.11, 4.02], "mean_tensile_surface_stress_averaged_over_directions_N_per_m": 2.1, "outer_atoms_move_out_from_slab_middle_A": [{"Ta": {"least": -0.4, "greatest": -0.25}, "C": 0.01}, {"Ta": 0.02, "Al": -0.12}]}, "structure": {"cell": {"a": 7.762, "c": 5.315}, "sites": [["Ta", "4d", "1/3", "2/3", 0], ["Ta", "6g", 0.2323, 0, 0.25], ["Al", "6g", 0.5914, 0, 0.25], ["C", "2b", 0, 0, 0]], "relaxed_in": "r²SCAN", "starting_structure": "a calculated one from the Materials Project", "slab": {"atoms": 54, "thickness_A": 12.5, "surface_cell": {"a": 7.76, "b": 9.41, "gamma": 65.6}}}, "ground_state": {"method": "r²SCAN", "program": "dft", "energy_above_hull_meV_per_atom": 42, "magnetic_order": "none"}, "notes_on_the_results": {"notes": ["Another cut of this face gives 2.71 J/m², as the mean of its two sides.", "Another cut of this face gives 2.71 J/m²."]}, "run_times": {"this_property": ["The learned potential PET-OMat, first guess at the structure, which DFT may not use (18 atoms): 11 s on 4 vCPUs (AMD EPYC).", "The learned potential PET-OMat, screening and relaxations of candidate slabs, 3 runs (at most 112 atoms): from 62 s (1 face) to 3.8 min (12 faces) on 16 vCPUs, summing to 6.7 min.", "r²SCAN relaxation in a fixed cell, 2 runs (cell with vacuum): 15 s (36 atoms, 35 k-points, 4 steps) and 3.5 min (54 atoms, 20 k-points, 13 steps) on 16 vCPUs (AMD EPYC).", "r²SCAN single point, 2 runs (cell with vacuum): 3 s (36 atoms, 77 k-points) and 6 s (54 atoms, 42 k-points) on one H100 GPU.", "r²SCAN single point (18 atoms, 770 k-points): 2.5 min on 4 vCPUs (Intel Xeon Platinum 8375C).", "r²SCAN single point (18 atoms, 672 k-points): 41 s on 16 vCPUs (Intel Xeon).", "r²SCAN relaxation in a fixed cell, 4 runs (cell with vacuum): from 22 s (36 atoms, 25 k-points, 6 steps) to 9.1 min (108 atoms, 15 k-points, 12 steps) on 16 vCPUs (Intel Xeon), summing to 22 min.", "r²SCAN single point, 7 runs: from 10 s (18 atoms, 637 k-points) to 6.3 min (108 atoms, 28 k-points, cell with vacuum) on 16 vCPUs (Intel Xeon), summing to 15 min.", "Together these used 13 vCPU-hours and 9 s of an H100.", "These runs were for 6 cuts of its faces together."]}}